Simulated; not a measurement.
{"formula": "Tm2Au2In", "space_group": "P4/mbm", "property": "electric field gradients and quadrupole couplings", "method": {"name": "r²SCAN", "program": "our DFT code", "known_error": "These runs use's own PAW data, which differ from the ground state's."}, "notes": ["The gradients are for atoms at rest. Vzz is the tensor's principal value of largest size. A coupling is the size of eQVzz/h, for the isotope's tabulated quadrupole moment Q (Stone, IAEA, INDC(NDS)-0833, 2021).", "Spin–orbit coupling is left out, which can move the gradients at and beside Au and In. In our tests it moved some heavy elements' by next to nothing, and Bi's in Bi₂Se₃ by over half.", "In our tests on five metals of lanthanides with 4f in the core, each relaxed in both codes, our DFT code's and VASP's gradients at atoms other than the lanthanide and Pt differed by up to a quarter, and small ones and their asymmetries by more.", "Any hyperfine field from the 4f moments of Tm is left out.", "The remaining notes are on the crystal's structure and ground state.", "Tm is calculated as trivalent, with its 4f electrons held in the core, so their moment and levels are left out. Its PAW file is pslibrary's, regenerated with an added f projector that was set by agreement with VASP.", "The ground state's values with spin–orbit coupling are our DFT code's without it, plus the changes that VASP finds in r²SCAN, since our DFT code can't add it with our PAW files that hold 4f electrons in the core."], "caution": "Some of these results are doubtful; see the notes after them.", "structure": {"cell": {"a": 7.839, "c": 3.638}, "sites": [["Tm", "4g", 0.1678, 0.6678, 0], ["Au", "4h", 0.3704, 0.8704, 0.5], ["In", "2b", 0, 0, 0.5]], "relaxed_in": "r²SCAN", "starting_structure": "a calculated one from the Materials Project"}, "values": {"sites": {"Tm": {"Vzz_1e21_V_per_m2": null}, "Au": {"Vzz_1e21_V_per_m2": 17.7, "asymmetry": 0.85, "Vzz_axis": "along c", "isotope": "197Au", "quadrupole_coupling_size_MHz": 235, "highest_NQR_line_MHz": 131}, "In": {"Vzz_1e21_V_per_m2": 6.98, "asymmetry": 0.0, "isotope": "115In", "quadrupole_coupling_size_MHz": 130, "highest_NQR_line_MHz": 21.7}}}, "ground_state": {"method": "r²SCAN", "program": "our DFT code", "energy_above_hull_meV_per_atom": 0, "magnetic_order_without_4f_moments": "none"}, "notes_on_the_results": {"notes": ["In 10²¹ V/m², Vzz comes out as +13.3 (asymmetry 0.75) at Tm. That isn't given as a value, since the 4f electrons are frozen as a round shell, which leaves out their own gradient.", "By Löwdin's projections in our DFT code, Au's d orbitals hold 9.54 electrons, and dxy + dx²−y² − (dxz + dyz)/2 − dz² is −0.01, with z along the axis of Vzz. These counts move charge from anions to cations, so they compare only between sites with like neighbours, and to about 0.03 electron. A positive imbalance makes Vzz more positive, but uneven p orbitals, which aren't counted, often outweigh it.", "The gradient at Au is less sure than the known error says. Those of linear gold(I) were 11 to 38% too small, and those of square-planar gold(III) up to 1.9 mm/s off, most of all where the measured one is near zero.", "At In, a coarser mesh of k-points may change the gradient by up to a quarter, or by 0.04 × 10²¹ V/m² where it is small.", "Where the asymmetry is near 1, Vzz's sign and axis say little.", "The remaining notes are on the crystal's structure and ground state.", "The crystal's relaxation began in space group P4_2/mnm with 20 atoms in the primitive cell, and ended within 0.03 Å of the higher symmetry of space group P4/mbm."]}, "run_times": {"this_property": ["Our DFT code, r²SCAN single point with electric field gradients (10 atoms, 1,782 k-points): 2.4 min on 4 vCPUs (Intel Xeon).", "Our DFT code, r²SCAN single point with electric field gradients on a coarser k-mesh as a check (10 atoms, 768 k-points): 49 s on 4 vCPUs (Intel Xeon).", "Our DFT code, r²SCAN single point (10 atoms, 400 k-points): 34 s on 4 vCPUs (AMD EPYC).", "Together these used 15 vCPU-minutes."]}}